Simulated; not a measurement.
{"material": "an amorphous solid of 40.0% P₂O₅, 20.0% Al₂O₃, 35.0% Na₂O, 5.0% K₂O by moles", "nominal_atomic_percent": {"Al": 8.0, "K": 2.0, "Na": 14.0, "O": 60.0, "P": 16.0}, "how_its_cells_were_made": "The learned potential PET-MAD-S 1.6 cooled 6 melts of about 100 atoms (starting temperature 3300 to 4100 K) at 73 to 91 K/ps, with its pressure corrected to DFT's, to 45% of their starting temperature, and then to 300 K in a few ps. VASP, in r²SCAN+rVV10 without spin, then relaxed each glass's atoms and volume at 0 K. Springs kept the hot anions from pairing. So fast a quench leaves more disorder than a real glass has, and the composition may really crystallise or unmix.", "cell": "Number 4 of 6. One cell's values scatter about the glass's.", "atoms_in_the_cell": {"Al": 8, "K": 2, "Na": 14, "O": 60, "P": 16}, "structure": {"method": "A learned potential's quench, last relaxed in r²SCAN+rVV10 by our DFT code.", "cubic_cell_side_angstrom": 10.954, "positions_angstrom": {"Al": [[2.3, 3.53, 10.78], [5.63, 0.97, 9.3], [2.62, 5.3, 5.79], [3.32, 5.74, 8.95], [2.91, 8.83, 1.76], [0.01, 8.26, 2.92], [6.1, 5.98, 1.24], [8.9, 9.47, 10.5]], "K": [[10.43, 4.5, 4.4], [4.65, 8.1, 6.26]], "Na": [[7.31, 3.15, 3.55], [6.98, 8.55, 3.41], [5.45, 4.36, 7.17], [3.55, 3.19, 3.18], [0.82, 10.64, 6.61], [1.49, 0.17, 3.87], [7.34, 7.94, 8.21], [8.58, 3.09, 0.32], [1.1, 6.09, 0.76], [1.52, 8.75, 9.26], [8.84, 4.01, 7.54], [6.08, 0.98, 5.77], [3.57, 0.82, 0.92], [9.17, 0.55, 3.07]], "O": [[1.87, 10.32, 0.84], [7.94, 10.06, 0.87], [0.82, 3.45, 0.81], [9.41, 8.47, 4.06], [8.69, 4.59, 2.33], [0.07, 7.06, 9.88], [5.05, 5.37, 2.5], [6.59, 6.31, 6.93], [10.45, 2.48, 2.75], [9.98, 2.71, 6.18], [10.45, 8.11, 6.34], [3.41, 5.6, 7.26], [4.05, 3.41, 0.37], [5.42, 7.07, 0.1], [10.59, 9.79, 10.77], [4.01, 0.66, 8.79], [10.09, 6.74, 2.3], [10.74, 10.02, 2.31], [6.79, 0.74, 8.0], [6.37, 4.44, 0.37], [0.02, 1.06, 0.82], [5.9, 0.34, 10.92], [2.3, 1.9, 10.12], [10.45, 0.48, 5.01], [3.88, 7.54, 2.63], [2.31, 3.57, 5.53], [3.67, 5.9, 4.52], [6.0, 10.32, 2.24], [9.12, 0.52, 7.06], [3.94, 9.04, 0.3], [2.53, 1.03, 5.59], [9.36, 5.62, 0.2], [8.5, 10.33, 9.07], [5.83, 2.68, 9.66], [8.14, 1.47, 4.92], [8.03, 8.86, 6.16], [3.52, 7.41, 9.45], [8.78, 6.5, 5.55], [3.54, 10.2, 2.81], [1.6, 0.04, 8.59], [7.63, 6.76, 1.67], [7.35, 4.46, 5.44], [1.11, 6.26, 5.69], [2.57, 5.29, 2.38], [5.56, 8.89, 9.3], [8.64, 7.8, 10.15], [8.69, 1.94, 9.15], [5.34, 10.12, 4.61], [2.42, 2.33, 7.72], [4.83, 4.88, 9.4], [1.38, 8.02, 1.86], [9.08, 5.84, 8.68], [6.54, 6.72, 4.44], [7.44, 1.42, 1.68], [1.94, 1.82, 2.31], [2.13, 4.95, 9.9], [1.05, 8.44, 4.43], [4.48, 2.54, 6.27], [1.89, 8.44, 6.81], [4.85, 1.34, 3.3]], "P": [[4.66, 8.14, 10.24], [0.99, 7.8, 5.82], [0.6, 2.27, 1.79], [2.99, 2.31, 6.19], [3.72, 6.06, 2.98], [8.31, 0.72, 8.37], [9.08, 8.06, 5.49], [7.17, 5.96, 5.57], [9.61, 6.6, 9.84], [8.93, 5.93, 1.72], [6.85, 0.16, 1.16], [0.38, 10.47, 0.95], [5.25, 3.85, 10.44], [9.45, 1.4, 5.69], [2.54, 1.15, 8.8], [4.85, 10.79, 3.37]]}}, "density": {"method": "The volume that VASP's r²SCAN+rVV10 gave after the learned potential's quench.", "known_error": "It was 4% from the measured density (root mean square) in 45 oxide glasses and dense films.", "g_per_cm3": 2.62}, "thermal_conductivity": {"method": "Calculated by the harmonic theory of Allen and Feldman, in r²SCAN+rVV10 without spin, by our plane-wave PAW DFT code. That relaxed the cell's atoms again at its volume, to 0.003 eV/Å, and found its force constants by perturbation theory, at 500 eV and Γ. They were interpolated to 4×4×4 wavevectors, with the long-ranged forces of the Born charges. A mode's diffusivity sums its couplings to the others by the heat flux, and we gave that sum's delta function a Gaussian's standard deviation of 1.3 meV, which is four spacings of the lower half of the modes. The modes have Bose–Einstein statistics, and the structure is frozen at every temperature. Anharmonicity, the long free paths of sound waves, any electrons' heat and a film's interfaces are left out.", "known_error": "It usually reads low, and it failed its check on films. For about 55 bulk oxide glasses at room temperature, it gave a median 0.8 of the measured value, and 0.65 to 1.1 for eight in ten. About a quarter of those were measured as diffusivities, which we multiplied by our own heat capacities. For 19 oxide and nitride films the median was 0.8 too, but that range was 0.5 to 1.6, and it predicted the changes between one laboratory's films no better than assuming none. In–Zn and In–Ga–Zn oxides read 0.45 to 0.75, and no oxide of Hf or Zr could be checked. Other temperatures are nearly unchecked, and the cold values can be much lower still, as Si₃N₄'s was at 100 K.", "at_300_k_w_per_m_k": 0.637, "along_x_y_and_z_at_300_k_w_per_m_k": [0.616, 0.643, 0.651], "by_temperature_w_per_m_k": {"100 K": 0.391, "150 K": 0.493, "200 K": 0.558, "250 K": 0.603, "300 K": 0.637, "400 K": 0.683, "500 K": 0.713, "600 K": 0.733}}, "dielectric_response": {"method": "Perturbation theory in r²SCAN+rVV10 by our DFT code, on a shifted 2×2×2 mesh, with the ions' part from the harmonic modes at Γ. One soft mode can dominate that part in a cell.", "known_error": "These weren't themselves checked against measurements. In 356 oxide cells both constants were a median 2% above those of a method in VASP, whose static constant erred by about 25% against measured oxides. That one was 1.6 to 1.8 times too high for five of nine films with much La or Zr, and only 0.4 to 0.6 of the four highest measured constants, those of Nb₂O₅, SrTa₂O₆, LaLuO₃ and a bismuth borate.", "electronic_dielectric_constant": 2.29, "static_dielectric_constant": 6.95, "mean_born_charges_e": {"Al": 2.77, "K": 1.2, "Na": 1.1, "O": -1.53, "P": 3.25}}, "run_times": ["r²SCAN+rVV10 relaxation, perturbation theory with a field and Allen–Feldman sums in our DFT code (100 atoms): 469 s on 16 vCPUs (AMD EPYC)."]}